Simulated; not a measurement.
{"series": "Defects between the atoms in Al2O3, at a charge of +1, as scatterers of heat", "what_changes": "the guest", "about": "These values are gathered from the members' own records, and the series may have further members that aren't given here. A pair of members is compared in the methods that have both. The methods disagree on it if two put it in opposite orders, each by more than any stated margin, and it's otherwise too close to tell if one is within that margin. Signs are counted likewise. A percentage is null where the mean size is within the margin. Agreement between methods doesn't show that they're right.", "quantities": [{"quantity": "the thermal resistivity that 1e20 defects per cm³ add at 300 K, in m K/kW", "methods_and_checks": ["Each value is from VASP's force constants in that method, our T-matrix for one defect, and phono3py's Boltzmann equation, with our own sum over the three lowest branches. HSE06 and PBEsol take part of their force constants from r²SCAN, so the three aren't independent. Scattering by free carriers is left out, and for dopants that give them the measured added resistivity is typically four times r²SCAN's. For other impurities r²SCAN's is typically off by a factor of 1.6, either way. Both missed our pass mark of 1.5. Defects nearly always lower the conductivity, so the tally of signs says little here."], "members": [{"member": "H", "r²SCAN": 2.23, "HSE06": 2.25, "PBEsol": 2.3}, {"member": "Li", "r²SCAN": 2.19, "HSE06": 2.23, "PBEsol": 2.35}, {"member": "F", "r²SCAN": 8.43, "HSE06": 8.68, "PBEsol": 8.54}, {"member": "Na", "r²SCAN": 4.02, "HSE06": 4.19, "PBEsol": 4.37}, {"member": "Fe", "r²SCAN": 10.5, "HSE06": 10.6, "PBEsol": 11.1}, {"member": "Co", "r²SCAN": 8.0, "HSE06": 7.9, "PBEsol": 8.33}, {"member": "Cu", "note": "It's rough in r²SCAN and PBEsol, for a reason that its own record gives.", "r²SCAN": 7.8, "HSE06": 8.17, "PBEsol": 7.59}], "agreement": {"all methods": {"on_each_member's_sign": {"agree": 7, "disagree": 0}, "on_each_pair's_order": {"agree": 19, "disagree": 2}}, "HSE06 against r²SCAN": {"on_each_member's_sign": {"agree": 7, "disagree": 0}, "on_each_pair's_order": {"agree": 20, "disagree": 1}, "mean_difference": 0.121, "mean_absolute_difference_as_percent_of_the_mean_size": 2.4, "mean_absolute_difference_in_changes_between_members_as_percent_of_their_mean_size": 4.8}, "PBEsol against r²SCAN": {"on_each_member's_sign": {"agree": 7, "disagree": 0}, "on_each_pair's_order": {"agree": 20, "disagree": 1}, "mean_difference": 0.201, "mean_absolute_difference_as_percent_of_the_mean_size": 4.2, "mean_absolute_difference_in_changes_between_members_as_percent_of_their_mean_size": 7.8}}}, {"quantity": "the fall in the conductivity, as a mean over directions, at 300 K with 1e20 defects per cm³, in per cent", "methods_and_checks": ["Each value is from VASP's force constants in that method, our T-matrix for one defect, and phono3py's Boltzmann equation, with our own sum over the three lowest branches. HSE06 and PBEsol take part of their force constants from r²SCAN, so the three aren't independent. Scattering by free carriers is left out, and for dopants that give them the measured added resistivity is typically four times r²SCAN's. For other impurities r²SCAN's is typically off by a factor of 1.6, either way. Both missed our pass mark of 1.5. Defects nearly always lower the conductivity, so the tally of signs says little here."], "members": [{"member": "H", "r²SCAN": 8.0, "HSE06": 7.6, "PBEsol": 7.6}, {"member": "Li", "r²SCAN": 7.8, "HSE06": 7.5, "PBEsol": 7.8}, {"member": "F", "r²SCAN": 24.7, "HSE06": 24.1, "PBEsol": 23.5}, {"member": "Na", "r²SCAN": 13.5, "HSE06": 13.3, "PBEsol": 13.6}, {"member": "Fe", "r²SCAN": 29.0, "HSE06": 28.1, "PBEsol": 28.4}, {"member": "Co", "r²SCAN": 23.7, "HSE06": 22.5, "PBEsol": 23.0}, {"member": "Cu", "note": "It's rough in r²SCAN and PBEsol, for a reason that its own record gives.", "r²SCAN": 23.2, "HSE06": 23.0, "PBEsol": 21.4}], "agreement": {"margin": 1.0, "all methods": {"on_each_member's_sign": {"agree": 7, "disagree": 0}, "on_each_pair's_order": {"agree": 18, "disagree": 0, "too_close_to_tell": 3}}, "HSE06 against r²SCAN": {"on_each_member's_sign": {"agree": 7, "disagree": 0}, "on_each_pair's_order": {"agree": 18, "disagree": 0, "too_close_to_tell": 3}, "mean_difference": -0.543, "mean_absolute_difference_as_percent_of_the_mean_size": 2.9, "mean_absolute_difference_in_changes_between_members_as_percent_of_their_mean_size": 4.4}, "PBEsol against r²SCAN": {"on_each_member's_sign": {"agree": 7, "disagree": 0}, "on_each_pair's_order": {"agree": 18, "disagree": 0, "too_close_to_tell": 3}, "mean_difference": -0.657, "mean_absolute_difference_as_percent_of_the_mean_size": 3.7, "mean_absolute_difference_in_changes_between_members_as_percent_of_their_mean_size": 7.8}}}]}